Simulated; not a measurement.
{"formula": "Co2RuIr", "space_group": "I-4m2", "property": "plasma frequency and Fermi velocity", "method": {"name": "r²SCAN", "program": "The DFT code and BoltzTraP2 26.3.1", "known_error": "In our tests on 28 metals, its plasma frequencies missed the measured ones by 13% in the median and were mostly too high, most of all in the magnets Fe and FeSn, at 1.7 and 2.6 times the measured."}, "notes": ["BoltzTraP2 interpolated the bands from 905 irreducible k-points. The sums over the Fermi surface are at 300 K, without spin–orbit coupling. The plasma frequency is Drude's, unscreened. All electrons are taken to have one mean free path λ, which isn't calculated. Correlations that make electrons heavier are left out.", "These are the figures of the magnetic order that is given, and can change much with that order.", "The remaining notes are on the crystal's structure and ground state.", "r²SCAN puts the magnetic metals Cr, Fe and Co too low in energy beside many of their compounds, so one that has been made can seem unstable, most of all where that element is among its competing phases.", "r²SCAN can give a metal moments that are too large, or that the real one lacks, and can choose the wrong order."], "values": {"plasma_frequency_eV": 5.48, "rms_fermi_velocity_1e5_m_per_s": 3.56, "resistivity_times_mean_free_path_1e-16_ohm_m2": 6.56, "lowest_plasma_frequency_eV": 5.12, "highest_plasma_frequency_eV": 5.65, "resistivity_times_mean_free_path_along_best_axis_1e-16_ohm_m2": 6.13, "resistivity_times_mean_free_path_along_worst_axis_1e-16_ohm_m2": 7.63, "spin_polarisation_of_current_percent": -15}, "structure": {"cell": {"a": 3.66, "c": 7.452}, "sites": [["Co", "2a", 0, 0, 0], ["Co", "2c", 0, 0.5, 0.25], ["Ru", "2b", 0, 0, 0.5], ["Ir", "2d", 0, 0.5, 0.75]], "relaxed_in": "r²SCAN", "starting_structure": "a calculated one from the Alexandria database"}, "ground_state": {"method": "r²SCAN", "program": "dft", "energy_above_hull_meV_per_atom": 144, "magnetic_order": "ferromagnetic"}, "notes_on_the_results": {"notes": ["The plasma frequency is 5.65 eV in the ab plane and 5.12 along c, with a root mean square of 5.48.", "The resistivity times λ is 6.13 × 10⁻¹⁶ Ω m² in the ab plane and 7.63 along c, with a harmonic mean of 6.56.", "The mean plasma frequency is 3.57 eV for the majority spin and 4.16 eV for the minority spin, which add in squares. In these sums the two spins have 0.48 and 0.66 states per eV and atom, with root-mean-square velocities of 3.57 and 3.54 × 10⁵ m/s. With one relaxation time, the current's spin polarisation is 15%, in favour of the minority spin."]}, "run_times": {"this_property": ["r²SCAN single point with band energies, 6 runs (4 atoms, 4,800 k-points, spin-polarised): from 13 s (bands at 153 k-points) to 28 s (bands at 452 k-points) on 16 vCPUs (AMD EPYC), summing to 2.1 min.", "BoltzTraP2, band interpolation and Boltzmann transport, 3 runs (4 atoms, 14 bands): from 11 s (330 irreducible k-points) to 22 s (905 irreducible k-points) on 4 vCPUs (AMD EPYC), summing to 45 s.", "Together these used 37 vCPU-minutes."]}}